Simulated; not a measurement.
{"formula": "Y3InO6", "space_group": "Cmc2_1", "property": "Seebeck coefficient against doping and temperature", "of": {"carriers": "electrons"}, "method": {"name": "Boltzmann equation at a constant relaxation time, on r²SCAN's bands with spin–orbit coupling", "program": "The DFT code and BoltzTraP2 26.3.1", "known_error": "In our only tests with gaps over 1 eV in r²SCAN, on three oxides and TiCoSb, whose gaps reach 2.2 eV, it fell short of all 14 measured coefficients, typically by a third."}, "notes": ["BoltzTraP2 interpolated the bands from 148 k-points that symmetry leaves distinct, and misses further points near the edges by about 1 meV.", "Each mass is that of one parabolic band with as many electrons and the same conductivity or Seebeck coefficient.", "The values without an axis are for grains of all orientations side by side.", "While one sign of carrier conducts, the coefficient depends on how the relaxation time changes with energy, and not on its length. The second set of values has scattering in proportion to the density of states, which in doped crystals missed measurements by more, nearly always falling short, and sometimes had the wrong sign.", "The highest power factor is sought among the dopings of 10¹⁷ to 10²¹ per cm³ that give the coefficient the carriers' own sign, and leave the Fermi level within 0.5 eV of the gap.", "Doping only moves the Fermi level in the static crystal's bands, which is crude at 10²¹ per cm³. Phonon drag and polarons are left out, and whether the crystal can be so doped or so heated isn't calculated.", "The remaining notes are on the crystal's structure and ground state.", "The gap in r²SCAN is typically 20 to 30% too narrow, by our tests."], "caution": "Some of these results are doubtful; see the notes after them.", "values": {"net_doping_per_cm3": [1e+18, 1e+19, 1e+20, 1e+21], "seebeck_coefficient_microvolt_per_K": {"300 K": [-402, -212, -69, null], "600 K": [-494, -299, -126, null], "900 K": [-549, -352, -169, null]}, "seebeck_coefficient_with_scattering_by_density_of_states_microvolt_per_K": {"300 K": [-351, -166, -40, null], "600 K": [-440, -246, -81, null], "900 K": [-492, -296, -116, null]}, "seebeck_coefficient_by_axis_microvolt_per_K": {"a": {"300 K": [-402, -212, -68, null], "600 K": [-493, -298, -125, null], "900 K": [-547, -350, -166, null]}, "b": {"300 K": [-403, -212, -69, null], "600 K": [-495, -300, -126, null], "900 K": [-550, -353, -170, null]}, "c": {"300 K": [-402, -212, -69, null], "600 K": [-494, -298, -126, null], "900 K": [-549, -353, -170, null]}}, "conductivity_over_relaxation_time_1e18_per_ohm_m_s": {"300 K": [0.056, 0.55, 5.1, null], "600 K": [0.052, 0.52, 4.9, null], "900 K": [0.049, 0.49, 4.6, null]}, "conductivity_over_relaxation_time_by_axis_1e18_per_ohm_m_s": {"a": {"300 K": [0.048, 0.47, 4.3, null], "600 K": [0.045, 0.45, 4.2, null], "900 K": [0.042, 0.42, 3.9, null]}, "b": {"300 K": [0.051, 0.51, 4.7, null], "600 K": [0.048, 0.48, 4.5, null], "900 K": [0.045, 0.45, 4.3, null]}, "c": {"300 K": [0.068, 0.68, 6.2, null], "600 K": [0.064, 0.64, 5.9, null], "900 K": [0.06, 0.6, 5.6, null]}}, "fermi_level_above_the_conduction_band_bottom_eV": {"300 K": [-0.06, 0.01, 0.15, null], "600 K": [-0.17, -0.04, 0.13, null], "900 K": [-0.3, -0.12, 0.1, null]}, "conductivity_mass_in_electron_masses": {"300 K": [0.51, 0.51, 0.56, null], "600 K": [0.54, 0.54, 0.58, null], "900 K": [0.57, 0.58, 0.61, null]}, "seebeck_mass_in_electron_masses": {"300 K": [0.49, 0.49, 0.51, null], "600 K": [0.5, 0.5, 0.52, null], "900 K": [0.51, 0.51, 0.52, null]}, "highest_power_factor_over_relaxation_time_1e10_W_per_m_K2_s": {"300 K": 2.9, "600 K": 7.7, "900 K": 13}, "doping_at_that_power_factor_per_cm3": {"300 K": 3e+19, "600 K": 9e+19, "900 K": 1e+20}, "seebeck_coefficient_at_that_power_factor_microvolt_per_K": {"300 K": -137, "600 K": -135, "900 K": -145}, "gap_of_these_bands_eV": 3.05}, "structure": {"cell": {"a": 8.9, "b": 11.124, "c": 5.56}, "sites": [["Y", "4a", 0, 0.1009, 0], ["Y", "8b", 0.1969, 0.3927, 0.0539], ["In", "4a", 0, 0.3209, 0.5692], ["O", "4a", 0, 0.2806, 0.2146], ["O", "4a", 0, 0.4756, 0.7862], ["O", "8b", 0.1608, 0.0187, 0.2756], ["O", "8b", 0.1637, 0.2349, 0.7743]], "relaxed_in": "r²SCAN", "starting_structure": "a calculated one from the Alexandria database"}, "ground_state": {"method": "r²SCAN", "program": "dft", "energy_above_hull_meV_per_atom": 57, "magnetic_order": "none"}, "notes_on_the_results": {"notes": ["The bands have a gap of 3.05 eV, against a gap of 3.05 eV without spin–orbit coupling.", "Within 0.3 eV of their bottom, the conduction bands have minima at Γ (one valley).", "A null Seebeck coefficient at one doping is where the Fermi level would lie over 0.5 eV beyond the gap, which wasn't calculated.", "The remaining notes are on the crystal's structure and ground state.", "Another structure of this formula, one built by analogy in space group R-3, lies 49 meV per atom below the crystal."]}, "run_times": {"this_property": ["r²SCAN+SOC single point with band energies, 3 runs (20 atoms, 36 k-points): from 26 s (bands at 34 k-points) to 60 s (bands at 115 k-points) on 16 vCPUs (AMD EPYC), summing to 1.9 min.", "BoltzTraP2, band interpolation and Boltzmann transport (20 atoms, 32 bands, 148 irreducible k-points): 10 s on 4 vCPUs (AMD EPYC).", "BoltzTraP2, band interpolation and search for valleys (20 atoms, 32 bands, 148 irreducible k-points): 4 s on 4 vCPUs (AMD EPYC).", "Together these used 31 vCPU-minutes."]}}